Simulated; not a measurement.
{"formula": "RbSb2", "space_group": "C2/m", "property": "Mössbauer parameters", "of": {"nucleus": "121Sb"}, "method": {"name": "r²SCAN+rVV10", "program": "dft", "known_error": "In our tests its isomer shifts missed 16 measured ones by 0.5 mm/s on average, and its quadrupole couplings missed 83 measured ones of various elements, three of them Sb's, by 10% in the median."}, "notes": ["The parameters are for atoms at rest. Velocities are for the γ ray of 37.13 keV. The coupling is eQVzz, for the ground level's tabulated quadrupole moment Q of −543 mb (Stone, IAEA, INDC(NDS)-0833, 2021). A site's number counts its element's sites in the structure's order.", "The isomer shift is against InSb, from the density at the nucleus by a straight line that is fitted to the measured shifts of 16 sites. In our tests that line put InSb itself at +0.47 mm/s, and not at zero. How well it ranks similar crystals hasn't been tested.", "Spin–orbit coupling is left out, which can move the gradients at and beside Sb. In our tests it moved some heavy elements' by next to nothing, and Bi's in Bi₂Se₃ by over half.", "The remaining notes are on the crystal's structure and ground state.", "Without spin–orbit coupling, a narrow gap in r²SCAN+rVV10 of a compound of Sb, Te, Hg or Tl can be too wide as well as too narrow."], "values": {"sites": {"Sb1": {"isomer_shift_mm_per_s": -1.37, "quadrupole_coupling_mm_per_s": 7.29, "Vzz_1e21_V_per_m2": -16.6, "asymmetry": 0.07, "Vzz_axis": "at 59° to its shortest bond (to Sb)"}, "Sb2": {"isomer_shift_mm_per_s": -0.96, "quadrupole_coupling_mm_per_s": 20.8, "Vzz_1e21_V_per_m2": -47.4, "asymmetry": 0.3, "Vzz_axis": "at 90° to its shortest bond (to Sb)"}}, "mean_isomer_shift_mm_per_s": -1.16}, "structure": {"cell": {"a": 13.911, "b": 4.166, "c": 8.592, "beta": 105.25}, "sites": [["Rb", "4i", 0.1637, 0, 0.1993], ["Sb", "4i", 0.0968, 0, 0.6093], ["Sb", "4i", 0.4331, 0, 0.1847]], "relaxed_in": "r²SCAN+rVV10", "starting_structure": "a calculated one from the Materials Project"}, "ground_state": {"method": "r²SCAN+rVV10", "program": "dft", "energy_above_hull_meV_per_atom": 0, "magnetic_order": "none"}, "notes_on_the_results": {"notes": ["By Löwdin's projections, Sb1's valence shell holds 1.73 s and 3.31 p electrons, of which the p orbital along the axis of Vzz holds 1.29 electrons, and the two across it 1.01 each on average; Sb2's valence shell holds 1.77 s and 3.76 p electrons, of which the p orbital along the axis of Vzz holds 1.71 electrons, and the two across it 1.02 each on average. These counts move charge from anions to cations, so they compare only between sites with like neighbours, and to about 0.03 electron. In our tests such counts followed large changes of a gradient, but not always those of about 10%. In a few test crystals an s electron was worth about −19 mm/s of shift, and a p electron +1."]}, "run_times": {"this_property": ["r²SCAN+rVV10 single point with electric field gradients (6 atoms, 200 k-points): 13 s on 4 vCPUs (AMD EPYC).", "r²SCAN+rVV10 single point (6 atoms, 200 k-points): 20 s on 4 vCPUs (AMD EPYC).", "Together these used 2.2 vCPU-minutes."]}}